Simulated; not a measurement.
{"formula": "ZnCN2", "space_group": "I-42d", "property": "point defect", "of": {"defect": "interstitial Zn"}, "method": {"name": "DD-RSH-CAM supercell at one k-point, with the atoms relaxed from where r²SCAN left them after a search in PBEsol, and corrected for its size, with r²SCAN's changes of energy in a larger supercell of 160 atoms", "program": "VASP 6.6.1, with our DFT code for the band gap and the permittivities, and pydefect 0.10.1 for the correction", "known_error": "This sort of defect wasn't checked systematically, but donors' levels deeper than 0.1 eV were 0.4 eV from measured ones on average, and anion vacancies' 0.2 eV; those tests had no larger supercell and no relaxation in the hybrid."}, "notes": ["Charges from +2 to 0 were calculated, in a supercell of 64 atoms whose images lie 10.3 Å apart. There, at one mean-value k-point, away from Γ, VASP relaxed 15 defect structures with PBEsol, and then, with r²SCAN, the best at each charge that the defect held. A relaxation stops, often at its first step in the second functional, once it is predicted to gain under 4 meV more in the first or 8 meV in the second, and that gain is counted. One that runs out of steps may have up to 50 meV left. The size correction (after Kumagai and Oba) uses a static permittivity of 5.7 to 8.7 by axis.", "Only its likeliest places were calculated, so a lower one may have been missed. Only the nearest neighbours are listed, so longer bonds may be left out.", "The remaining notes are on the crystal's structure and ground state.", "The gap in r²SCAN is typically 20 to 30% too narrow, by our tests."], "caution": "Some of these results are doubtful; see the notes after them.", "structure": {"cell": {"a": 8.786, "c": 5.411}, "sites": [["Zn", "8d", 0.0464, 0.25, 0.125], ["C", "8d", 0.5685, 0.25, 0.125], ["N", "16e", 0.0723, 0.6912, 0.4202]], "relaxed_in": "r²SCAN", "starting_structure": "a measured one from the Crystallography Open Database"}, "values": {"host_band_gap_eV": 6.3, "stable_charges": [2, 0], "further_charges_may_be_stable": true, "transition_levels": [{"charges": "+2/0", "above_valence_band_eV": 3.92, "below_conduction_band_eV": 2.38}]}, "ground_state": {"method": "r²SCAN", "program": "our DFT code", "energy_above_hull_meV_per_atom": 0, "magnetic_order": "none"}, "notes_on_the_results": {"notes": ["VASP then relaxed the perfect cell and three of the defect's structures in DD-RSH-CAM, on the same lattice. The perfect cell's atoms moved by up to 0.02 Å, which gained 0.32 eV, and the defect's structures were given the same moves beforehand. The valence-band top is the perfect cell's highest level, moved by r²SCAN's step from its k-point to the true top. The gap of 6.30 eV is DD-RSH-CAM's by our DFT code on r²SCAN's structure, plus the 0.03 eV by which relaxing widened it at the cell's k-point. DD-RSH-CAM's share of exact exchange falls from 100% at short range to 29% at long range, which is the inverse of the crystal's electronic permittivity, and is half way between at 0.4 Å.", "With r²SCAN, VASP also relaxed the states that are stable or nearly so in a larger supercell, of 160 atoms whose images lie 13.6 Å apart, and corrected them likewise. That changed their energies by +0.41 eV at +2, +0.01 eV at +1 and +0.02 eV at 0. DD-RSH-CAM wasn't run in that cell, and its energies at those charges are given the same changes. A still larger cell might move a level by up to as much again, either way.", "As the Fermi level rises through the gap, the defect's charge goes from +2 to 0. (+2/0) lies 3.92 eV above the valence-band top and 2.38 eV below the conduction-band bottom. It takes more than one electron at once (negative U), and there the charge +1 lies 0.90 eV higher. No negative state was found to be stable in the gap.", "Counting from the valence-band top, the study from r²SCAN's energies, in HSE06's gap of 4.9 eV, has (+2/0) at 2.70 eV. That puts (+2/0) 2.19 eV below HSE06's conduction-band bottom.", "At a charge of +2, it has 4 N at 2.00 Å, and 4 Zn atoms have moved 1.0 Å away from it. At a charge of 0, it has 4 C at 2.68 Å, 8 N at 2.81 to 3.00 Å and 4 Zn at 2.98 Å.", "The defect's own relaxation in DD-RSH-CAM gained 0.04 eV at +2, 0.02 eV at +1 and 0.02 eV at 0.", "No run was made at a negative charge, since the search stops where PBEsol shows no level of the defect's own for more electrons, so such a state isn't ruled out.", "The remaining notes are on the crystal's structure and ground state.", "Learned potentials relaxed some other structures of this formula and put them higher, and DFT didn't calculate them, so one may still be lower."]}, "run_times": {"this_property": ["Our DFT code, r²SCAN DFPT permittivity and Born charges with their ground state (16 atoms, 45 k-points, further k-points of its own for the field's response): 9 s on 16 vCPUs (AMD EPYC).", "Our DFT code, RPA@r²SCAN dielectric matrix at one q-point with its ground state (16 atoms, 3 k-points, 871 empty bands, 150 eV screening cutoff): 20 s on 16 vCPUs (AMD EPYC).", "Our DFT code, DD-RSH-CAM single point (16 atoms, 45 k-points): 41 s on 16 vCPUs (AMD EPYC).", "Our DFT code, DD-RSH-CAM's screened stand-in single point with band energies (16 atoms, 45 k-points, bands at 4 k-points): 75 s on 16 vCPUs (AMD EPYC).", "Our DFT code, r²SCAN single point (16 atoms, 45 k-points): 4 s on 4 vCPUs (AMD EPYC).", "Our DFT code, HSE06 single point with band energies (16 atoms, 45 k-points, bands at 4 k-points): 52 s on 16 vCPUs (AMD EPYC).", "Our DFT code, r²SCAN single point with band energies (16 atoms, 6×6×6 k-mesh, bands at 4 k-points): 13 s on 4 vCPUs (AMD EPYC).", "Our DFT code, r²SCAN DFPT Γ-point phonons, permittivity and Born charges with their ground state (16 atoms, 45 k-points, further k-points of its own for the field's response): 22 s on 16 vCPUs (AMD EPYC).", "pydefect, finite-size charge corrections, 15 runs: 2 to 3 s each on 4 vCPUs, summing to 36 s.", "Its runs, timed or not, include those on the perfect crystal, and the semilocal search for the defect's structures."]}}